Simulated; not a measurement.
{"formula": "KTl2Cl3", "space_group": "Immm", "property": "orbital make-up of the electronic states", "method": {"name": "r²SCAN+rVV10, with Löwdin's projections of the states", "program": "our DFT code", "known_error": "In our tests on 61 crystals, our DFT code and VASP agreed within 0.05 eV on a centre and 1 point on a share nine times in ten, but another choice of orbitals often changes a share by 10 to 60% of itself, and typically moves a centre by 0.1 eV, or by 0.3 for an early metal's d and 0.7 for a metal's p."}, "notes": ["Our DFT code projects the states on free atoms' orbitals, made orthogonal by Löwdin's method, and our own script averages over energy, so counts and shares are approximate.", "A shell's centre is the mean energy of the middle 80% of its filled states, over all its element's atoms, and its marks are the means around their 10% and 90% points. Its count includes its share of the bonds, so a formally empty shell has one too.", "Energies are from the valence-band top, and states are counted down to −17 eV. A shell may have gaps between its marks, so its centre is a mean and needn't be a level. Weight in a distant band can pull a mark far out, and the centre too.", "The shares of the highest filled and the lowest empty state are means over any states that are degenerate with them. Those within 0.3 eV can differ, since a flatter band nearby can outweigh that state.", "The rest of the states lies in shells that aren't named, such as most elements' outer s, or in no orbital, as between the atoms. Most metals' empty p shells aren't projected on, so their neighbours' counts and shares take in part of that weight.", "These states are calculated without spin–orbit coupling, which would split Tl 6p.", "The remaining notes are on the crystal's structure and ground state.", "Without spin–orbit coupling, the gap in r²SCAN+rVV10 of a halide of Tl or Pb is typically about 10% too narrow.", "With spin–orbit coupling a gap in r²SCAN+rVV10 is usually too narrow, so it needn't be nearer the real one than the gap without."], "structure": {"cell": {"a": 4.44, "b": 6.312, "c": 13.513}, "sites": [["K", "2a", 0, 0, 0], ["Tl", "4i", 0, 0, 0.3318], ["Cl", "2d", 0.5, 0, 0.5], ["Cl", "4j", 0.5, 0, 0.1593]], "relaxed_in": "r²SCAN+rVV10", "starting_structure": "a calculated one from the Alexandria database"}, "values": {"filled_shells": {"K 3p": {"electrons_per_atom": 6.0, "centre_eV": -12.23, "lower_mark_eV": -12.3, "upper_mark_eV": -12.2}, "Tl 6s": {"electrons_per_atom": 1.9, "centre_eV": -3.37, "lower_mark_eV": -4.8, "upper_mark_eV": -0.5}, "Tl 6p": {"electrons_per_atom": 0.8, "centre_eV": null, "lower_mark_eV": null, "upper_mark_eV": -1.6}, "Cl 3p": {"electrons_per_atom": 5.6, "centre_eV": -1.99, "lower_mark_eV": -3.3, "upper_mark_eV": -0.9}}, "shares_within_0.3_eV_of_the_valence_band_top_percent": {"Cl 3p": 61, "Tl 6s": 36, "Tl 6p": 2, "the rest": 1}, "shares_within_0.3_eV_of_the_conduction_band_bottom_percent": {"Tl 6p": 81, "Cl 3p": 5, "the rest": 14}, "shares_of_the_highest_filled_state_percent": {"Cl 3p": 62, "Tl 6s": 35, "Tl 6p": 2, "the rest": 1}, "shares_of_the_lowest_empty_state_percent": {"Tl 6p": 83, "Cl 3p": 4, "the rest": 13}}, "ground_state": {"method": "r²SCAN+rVV10", "program": "our DFT code", "energy_above_hull_meV_per_atom": 25, "magnetic_order": "none"}, "notes_on_the_results": {"notes": ["Part of Tl 6p lies far down, among the s bands, which pull its lower mark down to −14.3 eV, and can pull its centre too, which comes out at −4.51 eV, so neither is given as a value.", "The highest energy at which K 3p holds most of the states is −12.13 eV, and the next band begins 2.15 eV above that."]}, "run_times": {"this_property": ["Our DFT code, r²SCAN+rVV10 single point with density of states (6 atoms, 6×6×6 k-mesh, 13×13×13 k-mesh for the density of states): 24 s on 16 vCPUs (Intel Xeon)."]}}